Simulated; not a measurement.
{"formula": "C24H26N4S2", "space_group": "P-1", "property": "band gap", "method": {"name": "HSE06, without phonons or spin–orbit coupling, but for the values that name the coupling", "program": "dft", "known_error": ""}, "notes": ["HSE06's band edges were sought on its k-mesh, at points where the ground state's bands lie at or near their edges, and where its own levels pointed to a narrower gap. So a place that symmetry doesn't fix is usually taken from those bands, and is only rough.", "Coordinates of k are in the reciprocal axes of the conventional cell."], "caution": "The crystal's structure or ground state is in some doubt; see the notes after the results.", "values": {"band_gap_eV": 2.61, "gap_type": "indirect", "valence_top_at": "zone-boundary point k = (0, 0, 0.5)", "conduction_bottom_at": "zone-boundary point k = (0.5, 0.5, 0)", "least_direct_gap_eV": 2.84, "least_direct_gap_at": "near k = (0.33, 0.06, 0.06)", "band_gap_with_spin_orbit_eV": 2.61}, "structure": {"cell": {"a": 5.228, "b": 8.713, "c": 11.677, "alpha": 92.86, "beta": 78.04, "gamma": 79.21}, "sites": [["C", "2i", 0.0247, 0.2263, 0.2377], ["C", "2i", 0.0785, 0.9509, 0.3375], ["C", "2i", 0.1244, 0.4682, 0.4596], ["C", "2i", 0.075, 0.1819, 0.9256], ["C", "2i", 0.1621, 0.9428, 0.6294], ["C", "2i", 0.1945, 0.7991, 0.6792], ["C", "2i", 0.2565, 0.1115, 0.2101], ["C", "2i", 0.2419, 0.3063, 0.9319], ["C", "2i", 0.3011, 0.3782, 0.8155], ["C", "2i", 0.4451, 0.4391, 0.2983], ["C", "2i", 0.4425, 0.6832, 0.644], ["C", "2i", 0.4483, 0.514, 0.8209], ["H", "2i", 0.0198, 0.3355, 0.1976], ["H", "2i", 0.1134, 0.7691, 0.098], ["H", "2i", 0.1039, 0.8385, 0.3747], ["H", "2i", 0.0288, 0.1308, 0.009], ["H", "2i", 0.1398, 0.3984, 1.0027], ["H", "2i", 0.1158, 0.4175, 0.7858], ["H", "2i", 0.1818, 0.0877, 0.8577], ["H", "2i", 0.3245, 0.9728, 0.5664], ["H", "2i", 0.3201, 0.6146, 0.8779], ["H", "2i", 0.4276, 0.1308, 0.1457], ["H", "2i", 0.3798, 0.5244, 0.14], ["H", "2i", 0.4314, 0.2539, 0.9537], ["H", "2i", 0.4236, 0.2857, 0.7494], ["N", "2i", 0.2043, 0.5228, 0.3584], ["N", "2i", 0.2878, 0.9759, 0.2586], ["S", "2i", 0.3443, 0.3097, 0.4897]], "relaxed_in": "r²SCAN+rVV10", "starting_structure": "a measured one from the Crystallography Open Database"}, "ground_state": {"method": "r²SCAN+rVV10", "program": "dft", "energy_above_hull_meV_per_atom": 170, "band_gap_eV": 2.04, "magnetic_order": "none"}, "notes_on_the_results": {"notes": ["Spin–orbit coupling doesn't change the gap in r²SCAN on this structure, and so is taken not to change HSE06's.", "The remaining notes are on the crystal's structure and ground state.", "The crystal's relaxation moved far from the starting structure.", "Its volume ends 9% smaller and its cell's b ends 6% shorter than in the measured structure from which it began. The calculation leaves out thermal and zero-point expansion."]}, "run_times": {"this_property": ["HSE06 single point with band energies (56 atoms, 24 k-points, bands at 5 k-points): 49 s on 32 vCPUs (Intel Xeon).", "r²SCAN single point, 2 runs (56 atoms): 11 s (24 k-points) and 20 s (84 k-points) on 16 vCPUs (Intel Xeon).", "r²SCAN single point with band energies, 3 runs (56 atoms, 24 k-points): from 9 s (bands at 15 k-points) to 43 s (bands at 111 k-points) on 16 vCPUs (Intel Xeon), summing to 76 s.", "r²SCAN+SOC single point with band energies (56 atoms, 24 k-points, with a search for the band edges over many further k-points): 32 s on 16 vCPUs (Intel Xeon).", "Together these used 63 vCPU-minutes.", "Of these, the runs added for a study of the band edges with spin–orbit coupling (methods run: r²SCAN, r²SCAN+SOC) used 37 vCPU-minutes.", "A calculation may also rest on runs that weren't added for it."]}}